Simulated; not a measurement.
{"formula": "NaZnMoF6", "space_group": "P-31c", "property": "relaxed structure and formation energy", "method": {"name": "r²SCAN+U (U = 2.7 eV on Mo)", "program": "dft", "known_error": "On oxides and halides with a U in our tests, it missed measured formation enthalpies by 0.03 eV per atom and volumes by 1% on average. Its competing phases and elements may have used any of our builds. Put on one zero, their energies agreed within 0.13 meV per atom in nine of ten, but about one magnetic run in fifty ended in another state."}, "notes": ["A learned potential took the relaxation's first steps, and DFT finished it. No distortion of lower symmetry was looked for, except any that an order of spins or orbitals brings, so the crystal may be unstable against one.", "The hull is built from a list of measured and predicted phases of these elements, in the same method. Most of those were relaxed by a learned potential and then loosely by DFT, which in a few left the potential's cell as it was.", "The energies of the metals with a U, and of O₂, F₂ and Cl₂, each have a shift that is fitted to measured formation enthalpies.", "In our tests on fluorides of Cr and Co, the method favoured the metal's higher valence by about 0.2 eV per metal atom, which bears on the energy above the hull.", "The formation energy is relative to bcc Na, hcp Zn, Mo's fitted energy and F₂'s fitted energy.", "Our list of phases has no other structure of this formula, so none was compared.", "Its gap is called direct or indirect in the zone of the magnetic cell, which is twice as large as the crystal's primitive cell and folds its bands.", "The gap in r²SCAN+U may be too narrow, but a U on Mo or W can also open a gap in a crystal that is really a metal.", "r²SCAN+U can choose the wrong magnetic order, or give one to a crystal that really has none."], "caution": "Some of these results are doubtful; see the notes after them.", "values": {"formation_energy_eV_per_atom": -2.78, "energy_above_hull_meV_per_atom": 15, "band_gap_eV": 4.17, "gap_is_direct": true, "least_direct_gap_eV": 4.17, "density_g_per_cm3": 4.12, "volume_Å3_per_atom": 13.37, "magnetic_order": "antiferromagnetic", "kind_of_order_is_decided_in_this_method": false, "net_moment_μB_per_formula_unit": 0.0, "dimensions_of_bonding": 3, "is_polar": false, "nearest_neighbours_Å": {"Zn–F": 2.04, "Mo–F": 2.07, "Na–F": 2.31}, "neighbours": {"Na": "6 F at 2.31 Å [NaF₆ octahedron]", "Zn": "6 F at 2.04 Å [ZnF₆ octahedron, angles 81 to 96°]", "Mo": "6 F at 2.07 Å [MoF₆ octahedron, angles 79 to 96°]", "F": "1 Zn at 2.04 Å, 1 Mo at 2.07 Å and 1 Na at 2.31 Å"}, "shortest_distances_of_other_pairs_Å": {"Zn–Mo": 3.14, "Na–Zn": 3.92, "Na–Mo": 3.92}, "lowest_mixture_of_other_formulas": [{"formula": "NaMoF4", "space_group": "P2_1/c", "share_of_atoms": 0.667, "formation_energy_eV_per_atom": -2.89, "structure_is_by_analogy": true}, {"formula": "ZnF2", "space_group": "P4_2/mnm", "share_of_atoms": 0.333, "formation_energy_eV_per_atom": -2.605, "structure_is_from": "the Materials Project"}], "energy_above_that_mixture_meV_per_atom": 15}, "structure": {"cell": {"a": 5.445, "c": 9.375}, "sites": [["Na", "2b", 0, 0, 0], ["Zn", "2c", "1/3", "2/3", 0.25], ["Mo", "2d", "2/3", "1/3", 0.25], ["F", "12i", 0.0045, 0.355, 0.1376]], "relaxed_in": "r²SCAN+U (U = 2.7 eV on Mo)", "before_relaxation": {"source": "a calculated one from the Alexandria database", "space_group": "P-31c", "cell": {"a": 5.549, "c": 9.657}, "sites": [["Na", "2b", 0, 0, 0], ["Zn", "2c", "1/3", "2/3", 0.25], ["Mo", "2d", "2/3", "1/3", 0.25], ["F", "12i", 0.0041, 0.3558, 0.1384]]}}, "notes_on_the_results": {"notes": ["The lowest orders that were compared lie within 1 meV per magnetic atom of each other, so in this method the crystal would order only below about 10 K, if at all, unless other pairs of spins couple more strongly.", "Through its 6 F, Na shares corners with 6 Zn and 6 Mo. Through its 6 F, Zn shares edges with 3 Mo, and corners with 6 Na. Through its 6 F, Mo shares edges with 3 Zn, and corners with 6 Na.", "The magnetic order is undecided, since the lowest states are too close to rank with confidence.", "Occupations of the d shells' natural orbitals, out of 1 for each spin, with U = 2.7 eV on Mo: Mo, majority 0.99 × 2, 0.98, 0.23 × 2 and minority 0.20 × 2, 0.09 × 2, 0.08."]}, "run_times": {"relaxation_and_ground_state": ["The learned potential PET-MAD, first guess at the structure, which DFT may not use (18 atoms): 26 s on 4 vCPUs (AMD EPYC).", "r²SCAN+U single point, 5 runs (18 atoms, spin-polarised): from 8 s (48 k-points) to 35 s (96 k-points, light settings) on 4 vCPUs (Intel Xeon), summing to 89 s.", "r²SCAN+U single point, 7 runs (spin-polarised): from 5 s (18 atoms, 192 k-points) to 33 s (36 atoms, 96 k-points) on 16 vCPUs, summing to 1.8 min.", "r²SCAN+U relaxation (18 atoms, 48 k-points, spin-polarised, 7 steps): 18 s on 16 vCPUs (Intel Xeon).", "r²SCAN+U single point (18 atoms, 48 k-points, light settings): 19 s on 4 vCPUs (Intel Xeon).", "r²SCAN+U single point with band energies, 2 runs (36 atoms, 96 k-points, spin-polarised): 24 s (bands at 46 k-points) and 53 s (bands at 5 k-points) on 16 vCPUs.", "Together these used 63 vCPU-minutes."]}}